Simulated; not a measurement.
{"formula": "Ce2Ir3Ge5", "space_group": "Ibam", "property": "orbital make-up of the electronic states", "method": {"name": "r²SCAN, with Löwdin's projections of the states", "program": "our DFT code", "known_error": "In our tests on 61 crystals, our DFT code and VASP agreed within 0.05 eV on a centre and 1 point on a share nine times in ten, but another choice of orbitals often changes a share by 10 to 60% of itself, and typically moves a centre by 0.1 eV, or by 0.3 for an early metal's d and 0.7 for a metal's p."}, "notes": ["Our DFT code projects the states on free atoms' orbitals, made orthogonal by Löwdin's method, and our own script averages over energy, so counts and shares are approximate.", "A shell's centre is the mean energy of the middle 80% of its filled states, over all its element's atoms, and its marks are the means around their 10% and 90% points. Its count includes its share of the bonds, so a formally empty shell has one too.", "Energies are from the Fermi level, and states are counted down to −12 eV, or −17 for Ce 5d, Ge 4s and Ge 4p. A shell may have gaps between its marks, so its centre is a mean and needn't be a level. Weight in a distant band can pull a mark far out, and the centre too.", "Densities of states are of both spins, and are converged to about 5%, except beside narrow peaks and in dips. Those at the Fermi level are averaged over about 0.1 eV, so beside a steep edge they take in its tail.", "The rest of the states lies in shells that aren't named, such as most elements' outer s, or in no orbital, as between the atoms. Most metals' empty p shells aren't projected on, so their neighbours' counts and shares take in part of that weight.", "The d shell of Ce is wide enough to take in part of the neighbours' states, so its weight in the filled states and at the Fermi level can be too high.", "These states are calculated without spin–orbit coupling, which would split Ce 4f and Ir 5d.", "The remaining notes are on the crystal's structure and ground state.", "r²SCAN leaves the 4f electron of trivalent Ce at the Fermi level, which can make an insulator a metal. A partly filled 4f shell has several states in r²SCAN, and a calculation can end in one that is up to 0.1 eV per atom above the lowest.", "r²SCAN can give a metal moments that are too large, or that the real one lacks, and can choose the wrong order."], "caution": "The crystal's structure or ground state is in some doubt; see the notes after the results.", "structure": {"cell": {"a": 10.221, "b": 11.893, "c": 6.093}, "sites": [["Ce", "8j", 0.2295, 0.3677, 0], ["Ir", "4a", 0, 0, 0.25], ["Ir", "8j", 0.1109, 0.6411, 0], ["Ge", "4b", 0.5, 0, 0.25], ["Ge", "8g", 0, 0.2259, 0.25], ["Ge", "8j", 0.158, 0.1011, 0]], "relaxed_in": "r²SCAN", "starting_structure": "a calculated one from the Materials Project"}, "values": {"filled_shells": {"Ce 5d": {"electrons_per_atom": 2.3, "centre_eV": -2.95, "lower_mark_eV": -8.6, "upper_mark_eV": -0.5}, "Ce 4f": {"electrons_per_atom": 1.1, "centre_eV": -0.42, "lower_mark_eV": -2.3, "upper_mark_eV": -0.1}, "Ir 5d": {"electrons_per_atom": 8.0, "centre_eV": -3.2, "lower_mark_eV": -5.5, "upper_mark_eV": -1.4}, "Ge 4s": {"electrons_per_atom": 1.3, "centre_eV": -9.18, "lower_mark_eV": -11.5, "upper_mark_eV": -4.0}, "Ge 4p": {"electrons_per_atom": 2.7, "centre_eV": -3.78, "lower_mark_eV": -7.5, "upper_mark_eV": -0.9}}, "states_at_the_fermi_level_per_eV_per_atom": 0.59, "mean_states_per_eV_per_atom_in_ranges_from_the_fermi_level": {"−1.5 to 0 eV": 0.59, "−0.3 to 0 eV": 0.85, "0 to 0.3 eV": 0.54, "0 to 1.5 eV": 1.38}, "shares_at_the_fermi_level_percent": {"Ce 4f": 44, "Ge 4p": 19, "Ir 5d": 17, "Ce 5d": 15, "Ge 4s": 2, "the rest": 3}, "states_at_the_fermi_level_per_eV_per_atom_of_its_element": {"Ce 5d": 0.43, "Ce 4f": 1.3, "Ir 5d": 0.33, "Ge 4s": 0.021, "Ge 4p": 0.22}}, "ground_state": {"method": "r²SCAN", "program": "our DFT code", "energy_above_hull_meV_per_atom": 0, "magnetic_order": "antiferromagnetic", "kind_of_order_is_decided_in_this_method": false}, "notes_on_the_results": {"notes": ["Within 1.5 eV of the Fermi level the density of states, per eV and atom and averaged over about 0.1 eV, is highest (3.87) at +1.45 eV. Within 1.5 eV of the Fermi level it is lowest (0.36) at +0.45 eV.", "The remaining notes are on the crystal's structure and ground state.", "The magnetic order is undecided, since the lowest states are too close to rank with confidence."]}, "run_times": {"this_property": ["Our DFT code, r²SCAN single point with density of states (20 atoms, 7×7×7 k-mesh, 12×12×12 k-mesh for the density of states, spin-polarised): 26 min on 16 vCPUs (AMD EPYC)."]}}